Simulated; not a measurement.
{"fragment": "OC(O)C(O)CC(O)O", "formula": "C4O5", "face": "Cu(111)", "about": "Part of a network of reactions for the thermal atomic layer deposition of Cu on itself. The slab was cut from the crystal at rev-vdW-DF2's lattice (a = 3.608 Å), and is 6.2 Å thick, with its lowest 50% of atoms held. In rev-vdW-DF2's tests of this slab with Cl, CO and an adatom, a finer k-mesh than the energies' moved an energy of adsorption by up to 0.02 eV (1.4%), a wider cell (where the site was the same) by 0.03 eV (2.2%), and more held layers by 0.04 eV (3.0%), where the percentages are of those energies' mean size.", "method": "Plane-wave PAW DFT. rev-vdW-DF2 made the structures and vibrations, from starts that learned potentials proposed, and r²SCAN+rVV10, optB88-vdW and RPBE are single points on those structures. optB88-vdW is close kin to rev-vdW-DF2, so their agreement shows little, and RPBE has no dispersion, so it binds large fragments too weakly. A star marks what is adsorbed. Each fragment is alone in its cell on a clean face, where a film that grows is crowded and rough. Energies are electronic, with no zero-point energy unless they say so. The slab is Cu64, with its lowest 32 atoms held, in a cell of 0.90 nm² by 22.5 Å, with a dipole correction. Its k-mesh is 2×2 shifted for structures and 4×4 shifted for energies, which are extrapolated from a Gaussian smearing of 0.2 eV. Each energy had a search for lower electronic states. rev-vdW-DF2's also tested for a magnet, and the other methods have spin only where it found one. Free molecules and solids were relaxed in rev-vdW-DF2 too, in cells and meshes of their own, and each method has one cutoff for them and the slab. Atoms count as bonded within 1.22 times the sum of their covalent radii plus 0.1 Å, and hollows of different stacking aren't told apart. Wavenumbers are with the slab held still, so by the reduced mass the stretch of a bond to one of its atoms is too low, by up to about half where that atom is much the lighter.", "search": "The learned potential PET-MAD relaxed 112 starts, which were made by docking it at random sites. It then tried 96 changes to the lowest. Another learned potential relaxed 144 more starts. DFT relaxed 5 of the proposed structures.", "known_errors": ["Against 9 binding energies of H, O and small molecules on Ru, Rh and Ir, derived from measurements, the mean absolute error was 0.33 eV (29% of the mean size) in rev-vdW-DF2, 0.49 (43%) in r²SCAN+rVV10, 0.33 (29%) in optB88-vdW and 0.29 (25%) in RPBE. In rev-vdW-DF2, all of them were too strong. RPBE's error is mostly that of NH₃ and two alkanes, which it binds too weakly or not at all. In rev-vdW-DF2, 7 differences between them of over 0.2 eV (0.61 on average) were 25% off, and 100% had the right sign. So rev-vdW-DF2 missed our pass mark (0.2 eV and 25%, with differences under 50% off and 85% right in sign). Trends between faces are barely tested. No measured case had a halogen, a precursor or a large ligand, or was on Mo or a compound.", "No measured case had B, Si, P, a bare cluster or a C–C scission, and the error in an energy of formation grows with each atom.", "A random 75 early fragments were searched again, about three times as hard and from another seed. In rev-vdW-DF2 that found a state over 0.1 eV lower (3% of a mean formation energy) in 6 of them, by at most 0.8 eV. The larger ones among them had had about 50 to 65 starts on PET-MAD, where later ones have 112."], "first_starts_that_became_something_else_on_PET-MAD": {"cyclo[C(C(O)2)C(C(O)2)O]*": 1, "cyclo[C(C(C(O)2)(O))C(O)O]*": 1}, "formation_energy_eV": {"reaction": "5 H2O(g) + 4 CH4(g) → OC(O)C(O)CC(O)O* + 13 H2(g)", "rev-vdW-DF2": 8.8, "r²SCAN+rVV10": 9.14, "optB88-vdW": 8.49, "RPBE": 11.34, "range": "2.85 eV, 30% of their mean size (0.65 eV without RPBE)", "signs": "agree"}, "in_rev-vdW-DF2": {"bonded": "O to 2 Cu (×3); C to 2 Cu; C to 1 Cu", "bonds_to_the_slab_Å": {"O1–Cu(s)": [2.01, 2.13], "C4–Cu(s)": [1.97, 2.23], "C5–Cu(s)": [2.13], "O6–Cu(s)": [2.08, 2.22], "O9–Cu(s)": [2.05, 2.09]}, "own_bonds_Å": {"O1–C2": 1.39, "C2–O3": 1.21, "C2–C4": 1.5, "C4–C5": 1.42, "C5–O6": 1.33, "C5–C7": 1.54, "C7–O8": 1.2, "C7–O9": 1.36}, "bader_charge_e": -2.03, "bader_charges_e": {"O1": -1.06, "C2": 1.45, "O3": -1.07, "C4": -0.32, "C5": 0.58, "O6": -1.06, "C7": 1.59, "O8": -1.06, "O9": -1.08}, "work_function_eV": {"clean": 5.02, "with_it": 6.66}, "d_band_centre_of_the_bonded_atoms_when_clean_eV": -2.44, "largest_move_of_a_slab_atom_Å": 0.19, "wavenumbers_cm-1": "44 60 109 125 171 182 201 226 229 243 303 347 384 447 623 673 680 697 757 800 853 968 1025 1176 1269 1663 1737", "poses_and_their_eV_above_it_on_the_structures_mesh": [["O to 2 Cu (×3); C to 2 Cu; C to 1 Cu", 0.0], ["O to 2 Cu (×3); C to 2 Cu; C to 1 Cu", 0.02], ["O to 2 Cu (×3); C to 2 Cu; C to 1 Cu", 0.05], ["O to 2 Cu (×2); C to 2 Cu; C to 1 Cu; O to 1 Cu (×2)", 0.06], ["C to 1 Cu (×2); O to 1 Cu; C to 2 Cu; O to 2 Cu (×2)", 0.21]], "structure_Å": "O1 0.00 0.00 1.48; C2 -1.15 0.34 2.19; O3 -1.08 0.95 3.23; C4 -2.42 -0.10 1.53; C5 -3.65 0.49 1.93; O6 -4.83 -0.02 1.61; C7 -3.76 1.87 2.60; O8 -4.00 2.04 3.76; O9 -3.64 2.87 1.68; Cu(s) 0.20 -1.40 0.06; Cu(s) -1.03 0.95 -0.12; Cu(s) -2.35 -1.44 0.08; Cu(s) -3.49 0.89 -0.16; Cu(s) -4.90 -1.41 0.06; Cu(s) -6.15 0.87 0.06; Cu(s) -2.30 3.15 0.10; Cu(s) -4.89 3.10 0.07"}, "run_times": ["a search for a fragment's poses with the learned potential PET-MAD (73 atoms): 457 s on 16 vCPUs (AMD EPYC).", "relaxations with a learned potential, and not DFT (73 atoms): 30 s on one shared H100.", "rev-vdW-DF2 relaxation of a slab, 6 runs (64 to 73 atoms): 33 to 187 s each on 16 vCPUs (AMD EPYC, Intel Xeon).", "rev-vdW-DF2 single point on a slab, with a search for lower electronic states, 3 runs (64 to 73 atoms): 61 to 483 s each on 16 vCPUs (AMD EPYC, Intel Xeon).", "r²SCAN+rVV10 single point on a slab, with a search for lower electronic states, 2 runs (64 to 73 atoms): 156 to 417 s each on 16 vCPUs (AMD EPYC, Intel Xeon).", "optB88-vdW single point on a slab, with a search for lower electronic states, 2 runs (64 to 73 atoms): 51 to 65 s each on 16 vCPUs (AMD EPYC).", "RPBE single point on a slab, with a search for lower electronic states, 2 runs (64 to 73 atoms): 42 to 56 s each on 16 vCPUs (AMD EPYC).", "rev-vdW-DF2 force constants of an adsorbate by finite differences in the DFT code, 2 runs (73 atoms): 1,120 to 1,968 s each on 16 vCPUs (Intel Xeon)."]}